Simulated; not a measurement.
{"formula": "La2Pt5Ga3", "space_group": "Ibam", "property": "Bader charges", "method": {"name": "r²SCAN, with Bader's analysis of the density", "program": "our DFT code", "known_error": "In our tests on over 100 crystals, our DFT code's and VASP's mean charges of an element differed by 0.01 e in the median, and by about 0.3 e at most, in perchlorates, where our DFT code's match a calculation with all the electrons."}, "notes": ["Sites are numbered by element in the order of the structure's list, and are given only where an element's atoms differ by 0.05 e or more.", "A Bader charge is not an oxidation state: in a salt it's usually smaller, and in an alloy it also counts how the atoms share the space.", "Our own script averages the atoms' charges, and gives any maximum of the density on a bond between two like atoms of a non-metal or metalloid to those atoms.", "Electrons between the atoms, as in an electride, count as an atom's unless the density has a maximum there.", "The values leave out spin–orbit coupling."], "values": {"mean_charges_e": {"La": 1.69, "Pt": -0.97, "Ga": 0.5}, "charges_of_unlike_sites_e": {"Pt1": -0.9, "Pt2": -0.82, "Pt3": -1.17, "Ga1": 0.45, "Ga2": 0.52}, "mean_basin_volumes_Å3": {"La": 20.9, "Pt": 22.5, "Ga": 13.7}}, "structure": {"cell": {"a": 10.004, "b": 13.329, "c": 5.864}, "sites": [["La", "8j", 0.232, 0.3635, 0], ["Pt", "4a", 0, 0, 0.25], ["Pt", "8g", 0, 0.2185, 0.25], ["Pt", "8j", 0.1138, 0.6286, 0], ["Ga", "4b", 0.5, 0, 0.25], ["Ga", "8j", 0.1432, 0.1078, 0]], "relaxed_in": "r²SCAN", "starting_structure": "a calculated one from the Alexandria database"}, "ground_state": {"method": "r²SCAN", "program": "our DFT code", "energy_above_hull_meV_per_atom": 19, "magnetic_order": "none"}, "run_times": {"this_property": ["Our DFT code, r²SCAN single point with Bader charges (20 atoms, 288 k-points): 39 s on 16 vCPUs (Intel Xeon)."]}}